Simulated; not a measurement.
{"title": "A matched pair for the selective deposition of SiGe or Ge: Ge₂H₆, with no inhibitor, on H-terminated Ge and on SiO₂", "precursor": "Ge₂H₆ [digermane]", "series": ["Selective deposition: Ge₂H₆ [digermane], with no inhibitor, on two surfaces. The first is each member in turn, and the second is amorphous SiO₂ with 4.1 OH per nm²", "Selective deposition: each precursor, with no inhibitor, on two surfaces. The first is Ge(100)-(2×1), with one H on each dimer atom, and the second is amorphous SiO₂ with 4.1 OH per nm²"], "method": "Plane-wave PAW DFT, on periodic slabs. Learned potentials quenched any glass and proposed the poses and paths, and r²SCAN+rVV10 refined the lowest, so it gives the structures, bond lengths and charges. The other functionals' energies are single points on those structures, with hybrids only where the slab has a gap. A lower pose or path may exist, and only a few sorts of first reaction were searched.", "known_errors": "Such calculations failed our test of whether they predict a measured selectivity. A kinetic rule, which we fixed beforehand, turned their energies into a call of growth on one surface, on the other, or with no selectivity. It was right for 22 of 50 published cases (44%), where always saying “no selectivity” is right for 25. Of the 25 selective cases it got 6 and had 3 backwards, and it called 9 of the other 25 selective. Where all the functionals agreed it was right for 19 of 38. On 24 further cases it got 11, as does that same guess. This tests the slabs, the energies and that rule together, and says nothing of any one energy's accuracy. The simpler comparisons of rates that are given here weren't tested themselves, and neither they nor the methods' agreement should be read as a forecast of whether or where a film grows. Each surface is one small, ideal patch, which is taken to stay as it is. A rate is that of the most reactive site that was found, however scarce, so a face with few such sites can seem as reactive as one with many. Steps, grain boundaries, dirt, later reactions, the precursor's decomposition in the gas and the growth of nuclei are left out, so a ratio of first steps' rates isn't a film's selectivity. This method's transition states missed our check against measurements: r²SCAN+rVV10 put 18 of 19, mostly of small molecules on silicon and metals, lower against the gas than experiments do, and was off by 0.38 eV on average (76% of their mean size, or 3.7 decades in a rate at 250 °C), and rev-vdW-DF2 by 0.30 eV (59%). A second check judged r²SCAN+rVV10's mean errors by pass marks that we fixed beforehand. Its measurements are mostly of small molecules, and its desorptions mostly of weakly bound ones, near 200 K. The 55 free-energy barriers to desorption from metals were 22% off, mostly too high, which passes, but is no better than guessing one value for all (rev-vdW-DF2 was 30% off, mostly too low, and misses). Without Au and Ag r²SCAN+rVV10's error is 32%, which would miss. The 31 on bare oxides and graphite were 18% off, which passes (rev-vdW-DF2 was 29% off, and misses). The 20 prefactors of desorption were 1.5 decades off, mostly too high, which only just passes, but is no better than guessing one value for all. The 16 free-energy barriers to a first reaction on metals were 26% off, mostly too low, which misses (rev-vdW-DF2 was 26% off, mostly too low, and misses). The 14 free-energy barriers to a layer's decomposition on metals were 51% off, mostly too high, which misses, and is no better than guessing one value for all (rev-vdW-DF2 was 50% off, and misses). The worst was four times too high, in a perfect layer that left its fragments no free site, and 3 more layers gave no value. The 10 chances that a precursor reacts at a collision were 4.2 decades off, too high in 8, which misses, and is no better than guessing one value for all (rev-vdW-DF2 was 4.0 decades off, too high in 8, and misses). About half of those references are our estimates from the dose that saturates a face, whereas the calculation is for its best site. The 12 chances that H₂ or CH₄ reacts at a collision with a metal were 1.6 decades off, too high in 12, which passes (rev-vdW-DF2 was 1.0 decades off, too high in 10, and passes). The 43 full layers' densities were 27% off, which misses. On metals the outcome was right for 42 of 43 molecules that react on heating, and 18 of 27 that leave whole, which misses. Another 5 of its slowest cases hadn't ended. No rate was checked for a precursor of Mo, Ru or Hf, on a native oxide, or for any precursor on a layer. Our H-terminated Ge(100) is taken to keep all its H, but a dimer's loss of H₂ costs only 1.3 eV on average in r²SCAN+rVV10. So a hot face has some bare dimers, whose reactions are left out, and can outweigh those that are given. The SiO₂ slab isn't in its lowest form. The values here count from the slab as it was prepared, unless they say otherwise.", "definitions": "Energies are electronic ones, in eV, with no zero-point term. A binding energy, a top and a reaction energy count from the surface and the molecule apart, and are negative where they lie lower. A reaction's top is its highest saddle, or what stands in for one, and its products may lie higher still. Its barrier is that top above the whole molecule's bound state, as it's given. No barrier was searched between that state and the gas or a path's start, so the desorption barrier is taken as the binding's size. A reaction's values are those of the site where its path was followed, and its product may lie lower at another. A table of the fastest reaction's rates takes each method's own fastest at each temperature. A star marks what is bound to the surface, and ·H a molecule or ligand that has taken up a hydrogen.", "rates": {"about": "Rates are by transition-state theory, from each named method's energies on r²SCAN+rVV10's structures, with a value for each temperature. The spread is the range of the methods' logarithms. rev-vdW-DF2 and optB88-vdW are close kin, so their agreement shows little. Gases are ideal, with their translation, rigid rotation, symmetry number and spin. Calculated vibrations are r²SCAN+rVV10's harmonic ones, of the whole molecule and of the surface's light atoms that it engages. A small imaginary one counts as real, and any under 50 cm⁻¹ is raised to that. Estimated vibrations come from a rule of ours, which turns a gas's rigid motions into soft vibrations and is fitted to calculated ones, so their prefactors are only typical ones. On 919 calculated states, most of them outside that fit, it misses the free energy's thermal part by 12% on average (about 13-fold in a rate at 280 °C), and by far more with bulky ligands, so it's shifted to match a like calculated state where there is one. Every site is taken to cover 0.2 nm², to match the calculated one, to ignore its neighbours and to trap each molecule that strikes it while it's empty. Desorption follows from that by detailed balance. “At once” marks a constant over kT/h, about 10¹³ s⁻¹, where this theory fails and no spread is given. A reaction's rate is how fast an unreacted site is converted for good, if that were its only reaction. A product can fall back until its by-product leaves, or until a further step uses it up, which is assumed to take a second. Only the time that a site spends unreacted is counted, so a rate can exceed that step's. The rate includes the wait for a molecule, so it can't exceed the collisions, and methods that all reach that limit may still differ on the barrier. Tunnelling, other conformers and a weakly bound molecule's free gliding are left out, so the spread isn't the whole error. These are single steps on an ideal face, and not rates of growth.", "celsius": [400, 500, 600], "pressures_Pa": {"precursor": 10}}, "surfaces": {"H-terminated Ge": {"is": "Ge(100)-(2×1), with one H on each dimer atom", "slab's_band_edges_from_the_vacuum_eV": {"r²SCAN+rVV10": {"highest_filled": -4.93, "lowest_empty": -3.54}, "HSE06-D3(BJ)": {"highest_filled": -5.11, "lowest_empty": -3.32}}}, "SiO₂": {"is": "amorphous SiO₂ with 4.1 OH per nm²", "note": "This is one patch of 1.5 nm² of one glass, whose sites differ from each other and from other patches'. It has strained small rings, and hollows about 5 Å deep.", "slab's_band_edges_from_the_vacuum_eV": {"r²SCAN+rVV10": {"highest_filled": -8.15, "lowest_empty": -1.93}, "HSE06-D3(BJ)": {"highest_filled": -9.09, "lowest_empty": -1.75}}}}, "precursor_on_the_clean_surfaces": {"H-terminated Ge": {"cell": "1.28 nm², 80 atoms before the gas, 2×2 k-points and 510 eV", "whole_molecule": {"held_by": "no bond or hydrogen bond, going by distances", "shortest_distances_Å": {"its Ge to the face's H": 2.89}, "binding_energy_eV": {"r²SCAN+rVV10": -0.38, "rev-vdW-DF2": -0.34, "optB88-vdW": -0.47, "HSE06-D3(BJ)": -0.57, "ωB97M-V": -0.51, "spread": "0.23 eV (61%)"}, "vibrations": "calculated", "desorption": {"log10_rate_constant_per_second": {"r²SCAN+rVV10": ["at once", "at once", "at once"], "rev-vdW-DF2": ["at once", "at once", "at once"], "optB88-vdW": [13.1, "at once", "at once"], "HSE06-D3(BJ)": [12.2, 12.7, 13.0], "ωB97M-V": [12.7, 13.1, "at once"]}}}, "fastest_reaction_by_r²SCAN+rVV10_at_500_C": {"equation": "Ge–H* + Ge₂H₆ → Ge–GeH₂(GeH₃)* + H₂", "doubts": ["Some of these results are doubtful; see the notes after them."], "sort": "exchange of its H with the face's Ge–H", "lengths_at_its_top_Å": {"Ge–H, parting": 2.03, "H–H, forming": 0.84, "Ge–Ge, forming": 3.78}, "barrier_eV": {"r²SCAN+rVV10": 1.76, "rev-vdW-DF2": 1.47, "optB88-vdW": 1.48, "HSE06-D3(BJ)": 1.77, "ωB97M-V": 2.21, "spread": "0.74 eV (42%)"}, "top_eV": {"r²SCAN+rVV10": 1.38, "rev-vdW-DF2": 1.13, "optB88-vdW": 1.02, "HSE06-D3(BJ)": 1.19, "ωB97M-V": 1.7, "spread": "0.68 eV (49%)"}, "reaction_energy_with_the_by_product_in_the_gas_eV": {"r²SCAN+rVV10": -0.61, "rev-vdW-DF2": -0.65, "optB88-vdW": -0.76, "HSE06-D3(BJ)": -0.8, "ωB97M-V": -0.61, "spread": "0.19 eV (31%)"}, "desorption_barrier_of_the_by_product_eV": {"r²SCAN+rVV10": 0.02, "rev-vdW-DF2": 0.03, "optB88-vdW": 0.04, "HSE06-D3(BJ)": 0.04, "ωB97M-V": 0.03, "spread": "0.02 eV"}, "vibrations": "calculated", "log10_prefactor_per_second_at_500_C": 12.3, "notes_on_the_results": {"doubts": ["Another proposed path, which might be lower, came to nothing in DFT."]}}, "log10_rate_of_the_fastest_reaction_per_site_per_second": {"r²SCAN+rVV10": [-10.1, -8.7, -7.6], "rev-vdW-DF2": [-8.3, -7.1, -6.2], "optB88-vdW": [-7.4, -6.3, -5.5], "HSE06-D3(BJ)": [-8.7, -7.5, -6.5], "ωB97M-V": [-12.5, -10.8, -9.4], "spread": [5.1, 4.5, 3.9]}, "other_reactions": [{"equation": "Ge₂H₆ → GeH₂(GeH₃)* + H*", "r²SCAN+rVV10": {"top_eV": 1.56, "reaction_energy_eV": -0.44}}, {"equation": "Ge–H* + Ge₂H₆ → Ge–GeH₃* + GeH₄", "doubts": ["Some of these results are doubtful; see the notes after them."], "r²SCAN+rVV10": {"top_eV": 1.83, "reaction_energy_with_the_by_product_in_the_gas_eV": -0.28}, "notes_on_the_results": {"doubts": ["Another proposed path, which might be lower, came to nothing in DFT."]}}, {"equation": "Ge₂H₆ → GeH₃* + GeH₃*", "r²SCAN+rVV10": {"top_eV": 2.08, "reaction_energy_eV": -0.28}}]}, "SiO₂": {"cell": "1.45 nm², 101 atoms before the gas, 1×1 k-points and 540 eV", "whole_molecule": {"held_by": "1 dihydrogen bond between its H and the face's H", "shortest_distances_Å": {"its H to the face's H": 1.8}, "bader_charge_of_the_bound_molecule_e": 0.05, "binding_energy_eV": {"r²SCAN+rVV10": -0.53, "rev-vdW-DF2": -0.52, "optB88-vdW": -0.73, "HSE06-D3(BJ)": -0.71, "ωB97M-V": -0.58, "spread": "0.21 eV (40%)"}, "vibrations": "calculated", "desorption": {"log10_prefactor_per_second_at_500_C": 15.3, "log10_rate_constant_per_second": {"r²SCAN+rVV10": [12.5, 12.9, 13.2], "rev-vdW-DF2": [12.6, 12.9, 13.2], "optB88-vdW": [11.1, 11.6, 12.0], "HSE06-D3(BJ)": [11.2, 11.8, 12.2], "ωB97M-V": [12.2, 12.6, 12.9], "spread": [1.5, 1.3, 1.2]}}}, "fastest_reaction_by_r²SCAN+rVV10_at_500_C": {"equation": "O–H* + Ge₂H₆ → O–GeH₂(GeH₃)* + H₂", "sort": "exchange of its H with the face's O–H", "lengths_at_its_top_Å": {"O–H, parting": 1.7, "Ge–H, parting": 2.03, "H–H, forming": 0.8, "Ge–O, forming": 2.88}, "barrier_eV": {"r²SCAN+rVV10": 1.74, "rev-vdW-DF2": 1.64, "optB88-vdW": 1.67, "HSE06-D3(BJ)": 1.9, "ωB97M-V": 1.83, "spread": "0.26 eV (15%)"}, "top_eV": {"r²SCAN+rVV10": 1.21, "rev-vdW-DF2": 1.11, "optB88-vdW": 0.94, "HSE06-D3(BJ)": 1.19, "ωB97M-V": 1.24, "spread": "0.30 eV (25%)"}, "reaction_energy_with_the_by_product_in_the_gas_eV": {"r²SCAN+rVV10": -0.38, "rev-vdW-DF2": -0.4, "optB88-vdW": -0.57, "HSE06-D3(BJ)": -0.41, "ωB97M-V": -0.39, "spread": "0.19 eV (50%)"}, "desorption_barrier_of_the_by_product_eV": {"r²SCAN+rVV10": 0.01, "rev-vdW-DF2": 0.01, "optB88-vdW": 0.03, "HSE06-D3(BJ)": 0.04, "ωB97M-V": 0.02, "spread": "0.03 eV"}, "vibrations": "calculated", "log10_prefactor_per_second_at_500_C": 11.7}, "log10_rate_of_the_fastest_reaction_per_site_per_second": {"r²SCAN+rVV10": [-9.2, -8.0, -7.0], "rev-vdW-DF2": [-8.5, -7.4, -6.5], "optB88-vdW": [-7.2, -6.2, -5.5], "HSE06-D3(BJ)": [-9.1, -7.9, -7.0], "ωB97M-V": [-9.5, -8.2, -7.2], "spread": [2.3, 2.0, 1.7]}, "other_reactions": [{"equation": "O–H* + Ge₂H₆ → O–GeH₃* + GeH₄", "r²SCAN+rVV10": {"top_eV": 1.57, "reaction_energy_with_the_by_product_in_the_gas_eV": -0.1}}]}}, "comparison": {"about": "These are calculated steps on ideal slabs, and no forecast of whether or where a film grows, even where the methods agree. A rule that we built on such steps called 22 of 50 published cases of selective deposition rightly (44%), where always saying “no selectivity” gets 25. What follows comes from the same states as the rates above. The precursor's uptake is how often an empty site gains it for at least a second. Where the bound molecule stays that long, every collision is assumed to count, less any that a calculated saddle before that state turns back. Otherwise it's the collisions times the chance of its likeliest reaction that leaves its central atom there. It has a range where a product can fall back or carry that atom off, or where the whole molecule, if it ignored its neighbours, would fill most sites but leaves within a second, as the further step that uses that state up takes a second or no time. Where r²SCAN+rVV10 has a by-product leave within that second, its calculated exit is the further step, and gives no range.", "log10_of_the_precursor's_uptake_on_H-terminated Ge_over_that_on_SiO₂": {"r²SCAN+rVV10": [-0.9, -0.7, -0.6], "rev-vdW-DF2": [0.2, 0.3, 0.3], "optB88-vdW": [-0.2, -0.1, 0.0], "HSE06-D3(BJ)": [0.4, 0.4, 0.4], "ωB97M-V": [-3.0, -2.5, -2.2], "spread": [3.4, 2.9, 2.6]}, "at_500_C": "By r²SCAN+rVV10, on H-terminated Ge the precursor is taken up by reacting (Ge–H* + Ge₂H₆ → Ge–GeH₂(GeH₃)* + H₂), at about 10^-9 s⁻¹. On H-terminated Ge that reaction may have an easier way than the one that is given, so the rate may be too low. On H-terminated Ge every H is taken to stay, but some may leave as H₂ at this temperature, and the uptake at the freed atoms, which is left out, could be far faster and so overturn any lead of the other face's. On SiO₂ the precursor is taken up by reacting (O–H* + Ge₂H₆ → O–GeH₂(GeH₃)* + H₂), at about 10^-8 s⁻¹. Its calculated uptake is within tenfold on the two by r²SCAN+rVV10, rev-vdW-DF2, optB88-vdW and HSE06-D3(BJ), but at least tenfold faster on SiO₂ by ωB97M-V. It's under 10^-4 s⁻¹ on both by all 5 methods."}, "run_times": {"about": "Measured hours of all the calculations that this pair draws on, most of which other records share. A card is a GPU.", "programs": ["dft", "dft", "PET-MAD-S 1.6.0", "simple-dftd3 1.7"], "r²SCAN+rVV10": {"core_hours": 272.9}, "rev-vdW-DF2": {"core_hours": 14.7}, "optB88-vdW": {"core_hours": 16.13}, "HSE06-D3(BJ)": {"core_hours": 94.77}, "ωB97M-V": {"core_hours": 198.25, "card_hours": 0.01}, "searches, and other runs": {"core_hours": 154.29, "card_hours": 0.21}}}